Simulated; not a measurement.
{"formula": "ZrHTeCl", "space_group": "R3m", "property": "relaxed structure and formation energy", "method": {"name": "r²SCAN+rVV10", "program": "dft", "known_error": "On layered crystals in our tests, it missed measured formation enthalpies by 0.08 eV per atom and volumes by 1.9% on average. Its competing phases and elements may have used any of our builds. Put on one zero, their energies agreed within 0.13 meV per atom in nine of ten, but about one magnetic run in fifty ended in another state."}, "notes": ["A learned potential took the relaxation's first steps, and DFT finished it. No distortion of lower symmetry was looked for, except any that an order of spins or orbitals brings, so the crystal may be unstable against one.", "The values with spin–orbit coupling rest on a further run, with no atom moved. All the others leave it out.", "The hull is built from a list of measured and predicted phases of these elements, in the same method. Most of those were relaxed by a learned potential and then loosely by DFT, which in a few left the potential's cell as it was.", "In our tests the cohesive energies of 22 transition metals missed by 0.4 eV per atom on average, and a compound carries its elements' errors in proportion.", "The formation energy leaves out zero-point energy, which matters with so much hydrogen.", "Our list of phases has no other structure of this formula, so none was compared.", "The gap in r²SCAN+rVV10 is typically 20 to 30% too narrow, by our tests.", "With spin–orbit coupling a gap in r²SCAN+rVV10 is usually too narrow, so it needn't be nearer the real one than the gap without."], "structure": {"cell": {"a": 3.63, "c": 21.138}, "sites": [["Zr", "3a", 0, 0, 0], ["H", "3a", 0, 0, 0.3344], ["Te", "3a", 0, 0, 0.7609], ["Cl", "3a", 0, 0, 0.5857]], "relaxed_in": "r²SCAN+rVV10", "before_relaxation": {"source": "a calculated one from the Alexandria database", "space_group": "R3m", "cell": {"a": 3.65, "c": 22.862}, "sites": [["Zr", "3a", 0, 0, 0], ["H", "3a", 0, 0, 0.3355], ["Te", "3a", 0, 0, 0.7545], ["Cl", "3a", 0, 0, 0.5914]]}}, "values": {"formation_energy_eV_per_atom": -1.301, "energy_above_hull_meV_per_atom": 0, "cohesive_energy_eV_per_atom": 4.33, "band_gap_eV": 1.76, "gap_is_direct": false, "least_direct_gap_eV": 2.07, "density_g_per_cm3": 5.27, "volume_Å3_per_atom": 20.11, "magnetic_order": "none", "formation_energy_with_spin_orbit_eV_per_atom": -1.299, "band_gap_with_spin_orbit_eV": 1.58, "least_direct_gap_with_spin_orbit_eV": 1.95, "dimensions_of_bonding": 2, "is_polar": true, "nearest_neighbours_Å": {"Zr–H": 2.1, "Zr–Cl": 2.71, "H–Te": 2.88}, "neighbours": {"Zr": "3 H at 2.10 Å, 3 Cl at 2.71 Å and 3 Te at 2.89 Å", "H": "3 Zr at 2.10 Å", "Te": "3 H at 2.88 Å and 3 Zr at 2.89 Å", "Cl": "3 Zr at 2.71 Å"}, "shortest_distances_of_other_pairs_Å": {"Zr–Zr": 3.63}, "lowest_mixture_of_other_formulas": [{"formula": "ZrH2Te", "space_group": "R3m", "share_of_atoms": 0.5, "formation_energy_eV_per_atom": -0.709, "structure_is_from": "Alexandria"}, {"formula": "ZrCl4", "space_group": "P2/c", "share_of_atoms": 0.312, "formation_energy_eV_per_atom": -2.161, "structure_is_from": "the Materials Project"}, {"formula": "ZrTe2", "space_group": "P-3m1", "share_of_atoms": 0.188, "formation_energy_eV_per_atom": -1.057, "structure_is_from": "the Materials Project"}], "energy_above_that_mixture_meV_per_atom": -74}, "notes_on_the_results": {"notes": ["Through its 3 H, 3 Te and 3 Cl, Zr shares faces with 6 Zr.", "The strongest bonds, judged by their lengths, form layers, and the shortest contact between those is Te–Cl at 3.95 Å.", "The formation energy is relative to ω-Zr (lower in r²SCAN+rVV10 than its usual form), H₂ molecules, trigonal Te and Cl₂ molecules.", "No moments survive from a start with parallel spins.", "The band gap is indirect, from a point near k = (0.05, 0.05, 1.5) to a point near k = (0.14, 0.14, 0). The least direct gap lies at a point near k = (0, 0.2, 0.22). Here k is in the reciprocal axes of the conventional cell."]}, "run_times": {"relaxation_and_ground_state": ["The learned potential PET-MAD, first guess at the structure, which DFT may not use (4 atoms): 12 s on 4 vCPUs (AMD EPYC).", "r²SCAN+rVV10 single point, 2 runs (4 atoms): 5 s (100 k-points) and 9 s (128 k-points, spin-polarised) on 4 vCPUs (AMD EPYC).", "r²SCAN+rVV10 relaxation, 2 runs (4 atoms): 7 s (500 k-points, 3 steps) and 11 s (128 k-points, 7 steps) on 4 vCPUs (AMD EPYC).", "r²SCAN+rVV10 single point with band energies, 3 runs (4 atoms, 196 k-points): from 5 s (bands at 12 k-points) to 9 s (bands at 96 k-points) on 4 vCPUs (AMD EPYC), summing to 22 s.", "r²SCAN+rVV10+SOC single point with band energies (4 atoms, 100 k-points, bands at 13 k-points): 9 s on 4 vCPUs (AMD EPYC).", "r²SCAN+rVV10+SOC single point with band energies (4 atoms, 100 k-points, with a search for the band edges over many further k-points): 6 s on 16 vCPUs (AMD EPYC).", "Together these used 6.6 vCPU-minutes."]}}